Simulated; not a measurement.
{"formula": "Na3Y3TcO8", "space_group": "R-3m", "property": "band gap", "method": {"name": "HSE06, without phonons or spin–orbit coupling", "program": "dft", "known_error": "In our one test on a magnet of a 4d or 5d metal HSE06's gap was about 2 eV wider than the measured one, and in 44 magnetic insulators of 3d metals it missed by 0.7 eV on average."}, "notes": ["Whether the gap is direct is judged in the zone of the magnetic cell, which is twice as large as the crystal's primitive cell and folds its bands.", "Excitations within a partly filled d shell can absorb light far below this gap.", "The remaining notes are on the crystal's structure and ground state.", "r²SCAN can choose the wrong magnetic order, or give one to a crystal that really has none."], "values": {"band_gap_eV": 3.49, "gap_type": "indirect", "least_direct_gap_eV": 3.71}, "structure": {"cell": {"a": 6.666, "c": 16.382}, "sites": [["Na", "9d", 0.5, 0, 0.5], ["Y", "9e", 0.5, 0, 0], ["Tc", "3a", 0, 0, 0], ["O", "6c", 0, 0, 0.2628], ["O", "18h", 0.1518, 0.8482, 0.0665]], "relaxed_in": "r²SCAN", "starting_structure": "a calculated one from the Alexandria database"}, "ground_state": {"method": "r²SCAN", "program": "dft", "energy_above_hull_meV_per_atom": 59, "band_gap_eV": 2.14, "magnetic_order": "antiferromagnetic"}, "run_times": {"this_property": ["HSE06 single point with band energies (30 atoms, 18 k-points, bands at 7 k-points, spin-polarised): 2.3 min on 16 vCPUs (Intel Xeon)."]}}